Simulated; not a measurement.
{"series": "The resistance of the Σ59 (7-13)[11-2] symmetric tilt boundary in cubic conductors", "what_changes": "the conductor, and with it any crystal structure and the boundary's lowest form, such as which element lies on its plane", "about": "These values are gathered from the members' own records, and the series may have further members that aren't given here. A pair of members is compared in the methods that have both. The methods disagree on it if two put it in opposite orders, each by more than any stated margin, and it's otherwise too close to tell if one is within that margin. Signs are counted likewise. A percentage is null where the mean size is within the margin. Agreement between methods doesn't show that they're right.", "quantities": [{"quantity": "the specific resistance at 300 K, in fΩ m²", "methods_and_checks": [{"for": ["Cu (fcc)", "Ag (fcc)", "Al (fcc)"], "about": "Landauer transmission from plane-wave DFT, in r²SCAN, PBEsol and LAK (the meta-GGA of Lebeda, Aschebrock and Kümmel), across one flat, ordered boundary that r²SCAN relaxed from potentials' proposals. The resistance leaves out the perfect crystals' ballistic one. This method missed its lab check. As a share of what measured polycrystals show for each boundary crossed, which is itself uncertain by up to twofold, the median resistance of clean coincidence boundaries was about 90% in Al, 20% in Cu and 20% in Ni. Against less certain measurements it was about 50% in Au and 80% in Mo. Aluminium's coherent twin resisted 9 times as much as in its one measurement, in each of two programs. Earlier studies by this method missed too, as real boundaries in bulk metals resisted more than the calculated ones."}, {"for": ["Au (fcc)", "Ir (fcc)", "W (bcc)"], "about": "Landauer transmission from plane-wave DFT, in r²SCAN, PBEsol, LAK (the meta-GGA of Lebeda, Aschebrock and Kümmel) and PBEsol+SOC (with spin–orbit coupling), across one flat, ordered boundary that r²SCAN relaxed from potentials' proposals. The resistance leaves out the perfect crystals' ballistic one. This method missed its lab check. As a share of what measured polycrystals show for each boundary crossed, which is itself uncertain by up to twofold, the median resistance of clean coincidence boundaries was about 90% in Al, 20% in Cu and 20% in Ni. Against less certain measurements it was about 50% in Au and 80% in Mo. Aluminium's coherent twin resisted 9 times as much as in its one measurement, in each of two programs. Earlier studies by this method missed too, as real boundaries in bulk metals resisted more than the calculated ones."}, {"for": ["Co (fcc)", "Ni (fcc)"], "about": "The resistance leaves out the perfect crystals' ballistic one. In a magnet each spin's resistance is found alone, and the two are combined in parallel. This method missed its lab check. As a share of what measured polycrystals show for each boundary crossed, which is itself uncertain by up to twofold, the median resistance of clean coincidence boundaries was about 90% in Al, 20% in Cu and 20% in Ni. Against less certain measurements it was about 50% in Au and 80% in Mo. Aluminium's coherent twin resisted 9 times as much as in its one measurement, in each of two programs. Earlier studies by this method missed too, as real boundaries in bulk metals resisted more than the calculated ones."}, {"for": ["CoAl (CsCl type)"], "about": "The resistance leaves out the perfect crystals' ballistic one. We found no usable measurement of the resistance of a boundary or fault in such a compound. On elemental metals' clean boundaries this method missed its lab check, as in earlier studies, since real polycrystals resisted up to several times as much."}, {"for": ["CoSi2 (fluorite)", "NiAl (CsCl type)", "NiSi2 (fluorite)", "RhAl (CsCl type)", "TiC (rock salt)", "TiN (rock salt)", "ZrN (rock salt)"], "about": "Landauer transmission from plane-wave DFT, in r²SCAN, PBEsol and LAK (the meta-GGA of Lebeda, Aschebrock and Kümmel), across one flat, ordered boundary that r²SCAN relaxed from potentials' proposals. The resistance leaves out the perfect crystals' ballistic one. We found no usable measurement of the resistance of a boundary or fault in such a compound. On elemental metals' clean boundaries this method missed its lab check, as in earlier studies, since real polycrystals resisted up to several times as much."}, {"for": ["HfN (rock salt)", "IrAl (CsCl type)", "TaC (rock salt)"], "about": "Landauer transmission from plane-wave DFT, in r²SCAN, PBEsol, LAK (the meta-GGA of Lebeda, Aschebrock and Kümmel) and PBEsol+SOC (with spin–orbit coupling), across one flat, ordered boundary that r²SCAN relaxed from potentials' proposals. The resistance leaves out the perfect crystals' ballistic one. We found no usable measurement of the resistance of a boundary or fault in such a compound. On elemental metals' clean boundaries this method missed its lab check, as in earlier studies, since real polycrystals resisted up to several times as much."}, {"for": ["Pd (fcc)"], "about": "The resistance leaves out the perfect crystals' ballistic one. This method missed its lab check. As a share of what measured polycrystals show for each boundary crossed, which is itself uncertain by up to twofold, the median resistance of clean coincidence boundaries was about 90% in Al, 20% in Cu and 20% in Ni. Against less certain measurements it was about 50% in Au and 80% in Mo. Aluminium's coherent twin resisted 9 times as much as in its one measurement, in each of two programs. Earlier studies by this method missed too, as real boundaries in bulk metals resisted more than the calculated ones."}, {"for": ["Pt (fcc)"], "about": "The resistance leaves out the perfect crystals' ballistic one. This method missed its lab check. As a share of what measured polycrystals show for each boundary crossed, which is itself uncertain by up to twofold, the median resistance of clean coincidence boundaries was about 90% in Al, 20% in Cu and 20% in Ni. Against less certain measurements it was about 50% in Au and 80% in Mo. Aluminium's coherent twin resisted 9 times as much as in its one measurement, in each of two programs. Earlier studies by this method missed too, as real boundaries in bulk metals resisted more than the calculated ones."}, {"for": ["RuAl (CsCl type)"], "about": "Landauer transmission from plane-wave DFT, in r²SCAN, PBEsol and LDA, across one flat, ordered boundary that r²SCAN relaxed from potentials' proposals. The resistance leaves out the perfect crystals' ballistic one. We found no usable measurement of the resistance of a boundary or fault in such a compound. On elemental metals' clean boundaries this method missed its lab check, as in earlier studies, since real polycrystals resisted up to several times as much."}], "members": [{"member": "Cu (fcc)", "r²SCAN": 0.151, "PBEsol": 0.149, "LAK": 0.156}, {"member": "Ag (fcc)", "r²SCAN": 0.157, "PBEsol": 0.167, "LAK": 0.151}, {"member": "Al (fcc)", "r²SCAN": 0.356, "PBEsol": 0.315, "LAK": 0.366}, {"member": "Au (fcc)", "note": "Few or none of the search's random starts led straight to this form, so a lower one may well exist.", "r²SCAN": 0.238, "PBEsol": 0.257, "LAK": 0.22, "PBEsol+SOC": 0.289}, {"member": "Co (fcc)"}, {"member": "CoAl (CsCl type)"}, {"member": "CoSi2 (fluorite)", "note": "Few or none of the search's random starts led straight to this form, so a lower one may well exist.", "r²SCAN": 2.02, "PBEsol": 1.96, "LAK": 2.08}, {"member": "HfN (rock salt)", "note": "In the transmission's longer slab r²SCAN leaves a force of 0.22 eV/Å on a relaxed atom.", "r²SCAN": 1.79, "PBEsol": 1.63, "LAK": 1.87, "PBEsol+SOC": 1.65}, {"member": "Ir (fcc)", "r²SCAN": 0.624, "PBEsol": 0.609, "LAK": 0.659, "PBEsol+SOC": 0.654}, {"member": "IrAl (CsCl type)", "note": "In r²SCAN, PBEsol, LAK and PBEsol+SOC: a crystal's potential in the slab strays from its bulk's by over 0.15 eV somewhere, so the slab may be too short. In the transmission's longer slab r²SCAN leaves a force of 0.26 eV/Å on a relaxed atom.", "r²SCAN": 7.59, "PBEsol": 6.8, "LAK": 9.29, "PBEsol+SOC": 7.82}, {"member": "Ni (fcc)"}, {"member": "NiAl (CsCl type)", "r²SCAN": 0.701, "PBEsol": 0.677, "LAK": 0.737}, {"member": "NiSi2 (fluorite)", "r²SCAN": 3.99, "PBEsol": 3.25, "LAK": 4.55}, {"member": "Pd (fcc)"}, {"member": "Pt (fcc)"}, {"member": "RhAl (CsCl type)", "note": "In the transmission's longer slab r²SCAN leaves a force of 0.14 eV/Å on a relaxed atom.", "r²SCAN": 3.74, "PBEsol": 3.56, "LAK": 4.06}, {"member": "RuAl (CsCl type)", "note": "In PBEsol and LDA: the program warned of lost moment.", "r²SCAN": 1.13, "PBEsol": 1.01, "LDA": 1.0}, {"member": "TaC (rock salt)", "note": "In the transmission's longer slab r²SCAN leaves a force of 0.18 eV/Å on a relaxed atom.", "r²SCAN": 1.37, "PBEsol": 1.33, "LAK": 1.37, "PBEsol+SOC": 1.33}, {"member": "TiC (rock salt)", "r²SCAN": 24.5, "PBEsol": 21.4, "LAK": 25.2}, {"member": "TiN (rock salt)", "note": "In the transmission's longer slab r²SCAN leaves a force of 0.16 eV/Å on a relaxed atom.", "r²SCAN": 1.37, "PBEsol": 1.34, "LAK": 1.38}, {"member": "W (bcc)", "note": "In the transmission's longer slab r²SCAN leaves a force of 0.10 eV/Å on a relaxed atom.", "r²SCAN": 1.29, "PBEsol": 1.21, "LAK": 1.5, "PBEsol+SOC": 1.45}, {"member": "ZrN (rock salt)", "note": "In the transmission's longer slab r²SCAN leaves a force of 0.19 eV/Å on a relaxed atom.", "r²SCAN": 1.58, "PBEsol": 1.48, "LAK": 1.63}]}]}